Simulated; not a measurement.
{"material": "amorphous Y₀.₆Nb₀.₄O₁.₉ on GaAs", "family": "amorphous insulators on silicon, germanium and other cubic channels", "design": {"channel": "GaAs", "host": "Y", "guest": "Nb", "share": 0.4, "nitrogen": 0}, "what": "one cell of amorphous Y₀.₆Nb₀.₄O₁.₉", "formula": "Nb14Y20O65", "method": "Quenched from the melt with the learned potential PET-MAD, which also gave the vibrations, and relaxed with its cell in r²SCAN (our DFT code). The gap with vibrations is from one snapshot, so its difference from the gap at rest is noisy. A gap is at Γ. It passes over one filled level for every 20 anions, and up to as many empty ones that are spread over fewer than ten atoms. The optical permittivity is from r²SCAN in VASP.", "check_against_measurements": {"summary": "This method failed its check, against internal photoemission from one group on 12 channels and photoemission from seven groups on silicon. Between channels, a change in the insulator's conduction edge over the channel's valence edge was 0.68 eV off (root mean square), where 0.5 was allowed and predicting no change gives 0.70. A change of insulator was 0.69 eV off for electrons, against 0.64, and 0.87 for holes, against 0.92. Without silica, both were about twice as far off as predicting no change. Against internal photoemission, the conduction edges of insulators other than silica lay 0.5 eV too low on silicon, on average, and 0.5 eV too high on germanium. Barriers for holes were 0.7 eV too high on average, and Al₂O₃'s and HfO₂'s on silicon 0.9 to 2.3 eV too high. Nine of the alloy channels weren't compared, SiGe among them. The channel's gap, which the barrier for electrons subtracts, is unchecked, as are the density, the permittivity and the bonds.", "properties": {}}, "caveats": ["By our own rule, a cell is partly crystallised if its cations' strongest Bragg peak is over half a perfect crystal's. Glassy ones have 0.15 to 0.4 of it, and some lie between.", "The hybrid's gaps of these glasses can miss those of real films by about 2 eV either way. Silica's is 9.9 eV against a measured 8.9 (Afanas'ev and Stesmans, 2000)."], "quench_ps": 13.8, "partly_crystallised": false, "density_g_cm3": 4.8, "optical_permittivity_zz": 3.968, "gap_ev": {"r2scan": 4.013, "hse06": 5.084, "dielectric_dependent_pbe0": 5.872, "dielectric_dependent_pbe0_with_vibrations": 5.405}, "cations": {"Nb": {"anions_around": 5.857, "median_bond_angstrom": 1.953}, "Y": {"anions_around": 7.15, "median_bond_angstrom": 2.335}}, "largest_force_left_ev_angstrom": 0.048, "structure_from_learned_potential": {"lattice_angstrom": [[11.367, 0.0, 0.0], [0.0, 11.367, 0.0], [0.0, 0.0, 11.367]], "sites_fractional": [["O", 0.3674, 0.9081, 0.5895], ["O", 0.5008, 0.8777, 0.375], ["O", 0.4591, 0.5558, 0.7268], ["Nb", 0.3916, 0.9438, 0.2396], ["Nb", 0.343, 0.7972, 0.4676], ["O", 0.7623, 0.8745, 0.3632], ["Y", 0.6079, 0.512, 0.4438], ["Nb", 0.7824, 0.3202, 0.3029], ["O", 0.0524, 0.0296, 0.2318], ["O", 0.9275, 0.3188, 0.9969], ["Y", 0.5883, 0.5011, 0.1375], ["O", 0.6171, 0.8194, 0.6323], ["O", 0.2507, 0.2077, 0.3918], ["Nb", 0.9754, 0.9547, 0.5788], ["O", 0.3328, 0.0672, 0.7709], ["O", 0.0221, 0.3232, 0.5001], ["O", 0.9705, 0.738, 0.2677], ["Y", 0.5944, 0.0598, 0.0677], ["O", 0.4469, 0.7628, 0.8679], ["O", 0.3378, 0.23, 0.9963], ["Nb", 0.0506, 0.474, 0.4396], ["Y", 0.6312, 0.4595, 0.7476], ["O", 0.2735, 0.2714, 0.6607], ["O", 0.8643, 0.7799, 0.5791], ["O", 0.7799, 0.8463, 0.8118], ["O", 0.5875, 0.0523, 0.6708], ["O", 0.2811, 0.9637, 0.3821], ["O", 0.775, 0.4153, 0.1479], ["Y", 0.6443, 0.9642, 0.4941], ["O", 0.5248, 0.606, 0.2858], ["Y", 0.1671, 0.1081, 0.0727], ["O", 0.5023, 0.8801, 0.1315], ["Nb", 0.3735, 0.6176, 0.8481], ["O", 0.4038, 0.649, 0.4973], ["Nb", 0.8721, 0.7421, 0.3964], ["Y", 0.4223, 0.2646, 0.3328], ["Y", 0.0315, 0.4332, 0.1357], ["Y", 0.0716, 0.1985, 0.3426], ["O", 0.0612, 0.8743, 0.6875], ["Y", 0.6301, 0.7735, 0.2495], ["O", 0.768, 0.4289, 0.8838], ["O", 0.6645, 0.6691, 0.0958], ["Y", 0.3388, 0.4522, 0.6027], ["Y", 0.2735, 0.094, 0.5457], ["Nb", 0.9239, 0.4904, 0.8594], ["Y", 0.8692, 0.0459, 0.1728], ["O", 0.4555, 0.0963, 0.2181], ["O", 0.6729, 0.6438, 0.8248], ["O", 0.2298, 0.6442, 0.7777], ["O", 0.7457, 0.6428, 0.3617], ["O", 0.1445, 0.4992, 0.3057], ["O", 0.9798, 0.0915, 0.0052], ["O", 0.9912, 0.8871, 0.4315], ["O", 0.1186, 0.2609, 0.1652], ["O", 0.1847, 0.7639, 0.4894], ["O", 0.698, 0.5776, 0.6096], ["Y", 0.3368, 0.5635, 0.2999], ["Nb", 0.9947, 0.2067, 0.8786], ["O", 0.7301, 0.932, 0.1084], ["O", 0.7404, 0.1565, 0.9408], ["Y", 0.6501, 0.7891, 0.9554], ["O", 0.539, 0.3837, 0.5868], ["O", 0.5846, 0.9719, 0.9001], ["O", 0.4505, 0.1638, 0.5051], ["O", 0.4929, 0.2519, 0.7732], ["O", 0.8683, 0.1752, 0.3439], ["O", 0.9804, 0.5562, 0.9911], ["O", 0.3101, 0.7621, 0.2894], ["O", 0.4307, 0.5506, 0.9984], ["O", 0.613, 0.3666, 0.3021], ["O", 0.0079, 0.3652, 0.7919], ["O", 0.8189, 0.0171, 0.5943], ["O", 0.2573, 0.9469, 0.1425], ["O", 0.587, 0.3451, 0.0076], ["O", 0.9414, 0.3962, 0.3005], ["O", 0.403, 0.4062, 0.1809], ["O", 0.1613, 0.5177, 0.5575], ["Nb", 0.3363, 0.3998, 0.0241], ["Y", 0.8596, 0.2234, 0.561], ["O", 0.3237, 0.4123, 0.8508], ["O", 0.2032, 0.4756, 0.0581], ["O", 0.9231, 0.1329, 0.7529], ["O", 0.3889, 0.4305, 0.4221], ["Nb", 0.3349, 0.2278, 0.8083], ["O", 0.0639, 0.0876, 0.534], ["Y", 0.7447, 0.0361, 0.7885], ["Nb", 0.7392, 0.7248, 0.6904], ["Y", 0.0776, 0.6837, 0.6438], ["Nb", 0.7443, 0.3052, 0.0153], ["O", 0.7753, 0.3775, 0.4564], ["O", 0.734, 0.1938, 0.1605], ["O", 0.9233, 0.6093, 0.7472], ["O", 0.7211, 0.27, 0.6886], ["Nb", 0.578, 0.2167, 0.6066], ["O", 0.6768, 0.1617, 0.4833], ["O", 0.1541, 0.186, 0.8804], ["Y", 0.1285, 0.86, 0.2951], ["Y", 0.462, 0.9248, 0.7556], ["O", 0.9618, 0.6064, 0.4799]]}, "structure_after_r2scan": {"lattice_angstrom": [[11.322, -0.244, 0.233], [-0.244, 10.933, 0.262], [0.233, 0.262, 11.527]], "sites_fractional": [["O", 0.3851, 0.9073, 0.5943], ["O", 0.5051, 0.8789, 0.3768], ["O", 0.4123, 0.5439, 0.7468], ["Nb", 0.3938, 0.9408, 0.2414], ["Nb", 0.3558, 0.7985, 0.4751], ["O", 0.7578, 0.9132, 0.3666], ["Y", 0.6045, 0.5128, 0.4467], ["Nb", 0.7938, 0.321, 0.3039], ["O", 0.0689, 0.055, 0.2452], ["O", 0.9471, 0.3189, 0.9856], ["Y", 0.5908, 0.4864, 0.1351], ["O", 0.6118, 0.8304, 0.6393], ["O", 0.256, 0.2163, 0.4004], ["Nb", 0.9645, 0.9706, 0.604], ["O", 0.3259, 0.0488, 0.7775], ["O", 0.0233, 0.3548, 0.4895], ["O", 0.946, 0.8126, 0.261], ["Y", 0.603, 0.0592, 0.0677], ["O", 0.3387, 0.7432, 0.8601], ["O", 0.3484, 0.2025, 0.9953], ["Nb", 0.0482, 0.4986, 0.3931], ["Y", 0.5829, 0.4646, 0.7902], ["O", 0.2826, 0.2637, 0.6589], ["O", 0.859, 0.7879, 0.5802], ["O", 0.7977, 0.8491, 0.7983], ["O", 0.5692, 0.0571, 0.6835], ["O", 0.2917, 0.9719, 0.3885], ["O", 0.7915, 0.4163, 0.1475], ["Y", 0.6193, 0.9892, 0.5007], ["O", 0.5278, 0.6013, 0.2792], ["Y", 0.17, 0.1074, 0.0756], ["O", 0.502, 0.8762, 0.1363], ["Nb", 0.2871, 0.5838, 0.8476], ["O", 0.4176, 0.6475, 0.5062], ["Nb", 0.8615, 0.7817, 0.405], ["Y", 0.4353, 0.2589, 0.3367], ["Y", 0.0615, 0.456, 0.0989], ["Y", 0.0775, 0.2103, 0.3583], ["O", 0.0584, 0.873, 0.6914], ["Y", 0.6333, 0.775, 0.2465], ["O", 0.7566, 0.4318, 0.9011], ["O", 0.6802, 0.6616, 0.1008], ["Y", 0.3272, 0.4591, 0.5917], ["Y", 0.2766, 0.0881, 0.5533], ["Nb", 0.9156, 0.4687, 0.8388], ["Y", 0.8768, 0.0174, 0.2115], ["O", 0.4716, 0.0981, 0.2193], ["O", 0.6441, 0.6602, 0.8359], ["O", 0.1781, 0.5823, 0.7296], ["O", 0.7382, 0.6681, 0.381], ["O", 0.1365, 0.5527, 0.2508], ["O", 0.981, 0.0718, 0.0267], ["O", 0.9991, 0.9068, 0.4518], ["O", 0.1786, 0.3016, 0.1214], ["O", 0.1928, 0.7716, 0.4991], ["O", 0.6758, 0.5776, 0.6257], ["Y", 0.3342, 0.5596, 0.3055], ["Nb", 0.9808, 0.1721, 0.8864], ["O", 0.7354, 0.9243, 0.1138], ["O", 0.7805, 0.1508, 0.9339], ["Y", 0.7058, 0.7957, 0.9649], ["O", 0.5281, 0.3932, 0.6055], ["O", 0.5909, 0.9514, 0.9065], ["O", 0.4631, 0.1501, 0.5057], ["O", 0.4856, 0.2607, 0.7908], ["O", 0.8738, 0.1804, 0.365], ["O", 0.0049, 0.553, 0.9398], ["O", 0.317, 0.7645, 0.3018], ["O", 0.4755, 0.4667, 0.9723], ["O", 0.6239, 0.3585, 0.3014], ["O", 0.9618, 0.3264, 0.7633], ["O", 0.8063, 0.0328, 0.5919], ["O", 0.2577, 0.9477, 0.1534], ["O", 0.6048, 0.2789, 0.0411], ["O", 0.9742, 0.3836, 0.2724], ["O", 0.395, 0.4027, 0.1863], ["O", 0.1936, 0.5222, 0.4635], ["Nb", 0.3356, 0.3738, 0.0328], ["Y", 0.8629, 0.2491, 0.5684], ["O", 0.2782, 0.3812, 0.8669], ["O", 0.2433, 0.5295, 0.0159], ["O", 0.9364, 0.0802, 0.7605], ["O", 0.4144, 0.428, 0.4244], ["Nb", 0.3243, 0.2153, 0.8117], ["O", 0.0595, 0.1081, 0.5455], ["Y", 0.7335, 0.0429, 0.7801], ["Nb", 0.7225, 0.7239, 0.6936], ["Y", 0.0527, 0.6922, 0.6255], ["Nb", 0.7666, 0.2927, 0.0297], ["O", 0.7983, 0.4092, 0.4374], ["O", 0.7659, 0.1789, 0.17], ["O", 0.8956, 0.5911, 0.7263], ["O", 0.7163, 0.2585, 0.7024], ["Nb", 0.5725, 0.2276, 0.6211], ["O", 0.679, 0.1986, 0.493], ["O", 0.1439, 0.1713, 0.8807], ["Y", 0.1343, 0.8669, 0.3146], ["Y", 0.4501, 0.8999, 0.7743], ["O", 0.9754, 0.6375, 0.4482]]}, "run_times": ["r²SCAN and HSE06 on the channel's crystal in our DFT code (8 atoms): 46 s on 16 vCPUs (Intel Xeon).", "melt, quench and vibrations of the glass with PET-MAD, 6 runs (99 atoms): 999 to 1,893 s each on 4 vCPUs (AMD EPYC, Intel Xeon).", "r²SCAN relaxation of the glass in our DFT code, 6 runs (99 atoms): 93 to 601 s each on 16 vCPUs (AMD EPYC, Intel Xeon).", "levels of the glass in our DFT code, once with HSE06 and twice with dielectric-dependent PBE0, 6 runs (99 atoms): 321 to 788 s each on 16 vCPUs (AMD EPYC, Intel Xeon).", "melt and quench of the insulator on the channel with PET-MAD, 10 runs (222 atoms): 497 to 1,052 s each on 16 vCPUs (AMD EPYC, Intel Xeon).", "r²SCAN relaxation of the stack in our DFT code, 10 runs (222 atoms): 207 to 585 s each on 16 vCPUs (AMD EPYC, Intel Xeon)."]}